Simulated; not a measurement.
{"film": "amorphous Si₄O₅N₂", "gas": "HCl", "bond": "Si–O", "reaction": "Si–O + HCl → Si–Cl + H–O", "method": "Plane-wave PAW DFT in VASP 6.6.1, at Γ, in fixed periodic cells with one molecule and no spin. The learned potential PET-MAD, with D3(BJ), proposed paths from each bond's roomiest sides, chose the bonds that DFT repeats, and chose the optimiser's steps. r²SCAN+rVV10 converged every minimum and saddle on its own forces at 400 eV, and relaxed down both sides of each saddle. Vibrations, and the energies that an outcome or a doubt quotes, are also at those settings. The other energies are single points at those structures, at 600 eV and with harder PAW datasets for most non-metals, in r²SCAN+rVV10, r²SCAN, rev-vdW-DF2 and PBE0-D3(BJ), of which the last three may prefer other structures. The top and the products were also tried as a triplet and with opposed spins, in r²SCAN+rVV10.", "cells": "The film is modelled by 6 periodic cells, with no surface, which were chosen from 32 for a low energy, a wide gap and few dangling bonds. First learned NEP potentials quenched them from the melt at a median of about 4 K/ps and a chosen density, with springs against gas molecules, and the learned PET-MAD-S 1.6 annealed those. r²SCAN, in an earlier build of our DFT code, then aged each by keeping whichever of over 100 local disturbances lowered it, and r²SCAN+rVV10 relaxed it to zero stress. This record uses 3 of them, with their atoms relaxed again in VASP.", "atoms_in_a_cell": {"N": 20, "O": 50, "Si": 40}, "check_against_measurements": "These reactions missed our check against the literature, which is thin, and covers only H₂O and H₂ at Si–O, Ge–O, Si–Si and Si–N. With zero-point energies, r²SCAN+rVV10's lowest energies of reaction were 0.5 to 1.6 eV under four measured enthalpies, in silica, a sodium silicate and amorphous silicon, with one sign right. That mean error of 1.1 eV, or 530% of their size, misses both our first mark of 35% and the looser 0.3 eV that replaced it. Looking afterwards, we found each measured value between our lowest and typical ones, so these quickly made cells' most strained bonds are probably weaker than those that such measurements see. Only two of three measured orders were right, as H₂ came out harder to free from silicon than from its nitride. Two barriers met their mark of 25% on average, which says little: H₂'s release from silicon was 36% too high, and SiO₂'s typical barrier for H₂O matched a value that a model only extrapolates from the growth of cracks.", "known_errors": "In 14 such reactions of small molecules, all four functionals put the top too low against CCSD(T), by 0.16 to 0.23 eV on average (12 to 18%). So their agreement doesn't bound the error, and a rate may be 10³ to 10⁴ times too high at 25 °C, though tunnelling would raise the true one. Their energies of reaction were 0.03 to 0.05 eV off (4 to 8%). At 26 bonds in films, none of them a sulphide or selenide, our second DFT code agreed in r²SCAN+rVV10 to about 0.01 eV (1 to 2%). So did a 2×2×2 mesh, but for In₂O₃ and silicon's Si–Si, where it was 0.05 to 0.08 eV higher (3 to 13%). The search can miss the molecule's lowest pose near a bond, which leaves a barrier too low. The rest is by the learned potential. In a cell twice as wide, tops moved by 0.05 eV on average (3%) and products by 0.08 eV (13%), mostly down. The choice of random bonds leaves a typical value unsure by about 0.2 eV (11% of a top, and 27% of an energy of reaction), and a lowest value depends on these cells' few most strained bonds. In eight cases of silicon's compounds with no metal, a search with twice the effort moved no lowest or median top or energy of reaction by over 0.07 eV (7% of their mean size).", "definitions": "The molecule H–Y splits across one of the film's bonds M–X, to give M–Y and X–H. Here M is Si, X is O, and Y is the molecule's Cl. Energies over the free gas include the strain of making room in a cell of fixed volume, which a surface would spare, and which can outweigh the bonds' own energies in a dense film or for a large molecule. The molecule reacts alone, inside the film. A second molecule, a surface, a charge or a radical can lower the barrier greatly. Other reactions, as where H goes to an atom that isn't bonded to M, weren't searched, and may be easier or end lower. These products too may lie lower once they have moved further apart. The top is the path's highest saddle, and the barrier counts from the lowest minimum found before it, which is usually the intact molecule near the bond or bound to M. Its way through the film to that minimum isn't included, and may be the slower step. The potential also proposed other forms of the molecule and of the products near the path's two ends, and the ways between those and the path weren't followed. The energy of reaction is that of the products' lowest form found. Where the film relaxed lower once the gas was taken away, energies count from that. Rates are for one bond, by harmonic transition-state theory, with no tunnelling or back reaction. Only the molecule, M, X and X's own H vibrate, none more softly than 60 cm⁻¹. A prefactor goes with the barrier as given, and so holds the zero-point term. The rate at 1 bar is the rate once there times the chance that a molecule is there, in equilibrium with an ideal gas, and free energies have each gas at 1 bar. The film needn't last at these temperatures.", "search": "The cells have 301 such bonds. The potential searched 24 at random, and 24 more whose tops or products were their cell's lowest in a quicker look at the rest. At the random ones it found a saddle at 15, products that didn't last at 7 and no path at 2. Those counts aren't DFT's. At each bond with a barrier the potential then tried eight more poses of the intact molecule, and any in which the film had moved far or settled was passed over. DFT relaxed the lowest if it looked likely to add at least 0.08 eV and a tenth to the barrier, beyond any lasting change of the film at the path's start. ", "summary_eV": {"the lowest top over the free gas": {"r²SCAN+rVV10": 0.03, "r²SCAN": 0.34, "rev-vdW-DF2": 0.09, "PBE0-D3(BJ)": 0.08}, "the barrier at the bond with the lowest top": {"r²SCAN+rVV10": 0.52, "r²SCAN": 0.53, "rev-vdW-DF2": 0.54, "PBE0-D3(BJ)": 0.55}, "the lowest energy of reaction": {"r²SCAN+rVV10": -0.56, "r²SCAN": -0.24, "rev-vdW-DF2": -0.48, "PBE0-D3(BJ)": -0.51}, "a typical top over the free gas": {"r²SCAN+rVV10": 1.66, "r²SCAN": 1.99, "rev-vdW-DF2": 1.65, "PBE0-D3(BJ)": 1.65, "note": "It's over 3 bonds. The potential found a path of this reaction's own at only 15 of 24 random bonds. M and X stay bonded at 1 of them. A doubt at one of them: The path's stretches weren't all joined by saddles' own descents, so it may have a further hump."}, "a typical barrier": {"r²SCAN+rVV10": 1.32, "r²SCAN": 1.34, "rev-vdW-DF2": 1.21, "PBE0-D3(BJ)": 1.32, "note": "It's over 3 bonds. The potential found a path of this reaction's own at only 15 of 24 random bonds. M and X stay bonded at 1 of them. A doubt at one of them: The path's stretches weren't all joined by saddles' own descents, so it may have a further hump."}, "a typical energy of reaction": {"r²SCAN+rVV10": 1.3, "r²SCAN": 1.63, "rev-vdW-DF2": 1.3, "PBE0-D3(BJ)": 1.28, "note": "It's over 3 bonds. The potential found a path of this reaction's own at only 15 of 24 random bonds. M and X stay bonded at 1 of them."}}, "methods_agree_on": {"the sign of the lowest energy of reaction": true, "the sign of a typical energy of reaction": true, "the order of the bonds' tops": true, "the order of their energies of reaction": true}, "bonds": [{"cell": 1, "atoms_M_and_X": [108, 29], "chosen_for": "being typical", "outcome": "The path has one saddle. The barrier counts from another minimum of the molecule's, which lies 0.20 eV under the path's start. M and X stay bonded in the products.", "over_the_free_gas_and_the_bare_film_eV": {"before the top": {"r²SCAN+rVV10": -0.11, "r²SCAN": 0.2, "rev-vdW-DF2": -0.01, "PBE0-D3(BJ)": -0.11}, "top": {"r²SCAN+rVV10": 1.69, "r²SCAN": 2.02, "rev-vdW-DF2": 1.65, "PBE0-D3(BJ)": 1.69}, "products": {"r²SCAN+rVV10": 1.54, "r²SCAN": 1.87, "rev-vdW-DF2": 1.49, "PBE0-D3(BJ)": 1.55}}, "barrier_eV": {"r²SCAN+rVV10": 1.8, "r²SCAN": 1.82, "rev-vdW-DF2": 1.66, "PBE0-D3(BJ)": 1.8}, "r²SCAN+rVV10": {"zero-point_energies_to_add_eV": {"before the top": 0.06, "top": 0.11, "products": 0.15}, "top's_imaginary_wavenumber_with_the_rest_of_the_film_held_per_cm": 249, "bare_film": {"M's_neighbours_Å": "O 1.61, O 1.62, O 1.63, N 1.69", "X's_neighbours_Å": "Si 1.62, Si 1.62", "angles_at_X_from_M_degrees": [124], "distances_Å": {"M–X": 1.62}, "Bader_charges": {"M": 3.23, "X": -1.63}, "gap_at_Γ_eV": {"r²SCAN+rVV10": 4.91, "PBE0-D3(BJ)": 6.73}}, "before the top": {"distances_Å": {"M–X": 1.6, "M–Y": 3.38, "Y–H": 1.36, "X–H": 3.75}, "Bader_charges": {"M": 3.24, "X": -1.63, "Y": -0.5, "H": 0.42}, "Y's_neighbours_Å": "H 1.36", "gap_at_Γ_eV": {"r²SCAN+rVV10": 4.54, "PBE0-D3(BJ)": 6.34}}, "top": {"distances_Å": {"M–X": 1.85, "M–Y": 2.21, "Y–H": 2.99, "X–H": 0.97}, "Bader_charges": {"M": 3.18, "X": -1.54, "Y": -0.76, "H": 0.69}, "gap_at_Γ_eV": {"r²SCAN+rVV10": 4.86, "PBE0-D3(BJ)": 6.68}}, "products": {"distances_Å": {"M–X": 1.88, "M–Y": 2.19, "Y–H": 3.46, "X–H": 0.98}, "Bader_charges": {"M": 3.17, "X": -1.5, "Y": -0.74, "H": 0.66}, "Y's_neighbours_Å": "Si 2.19", "gap_at_Γ_eV": {"r²SCAN+rVV10": 4.85, "PBE0-D3(BJ)": 6.68}}, "atoms_about_M_at_the_top_Å": "Si(M) 0.00 0.00 0.00; O 0.20 0.89 -1.38; O 1.15 0.95 0.83; N 0.47 -1.62 -0.33; O(X) -0.48 -0.25 1.77; Cl(Y) -2.19 -0.15 -0.19; H(H) -0.62 -1.14 2.16; Si -1.10 1.07 2.59; O -1.43 2.32 1.64; O -1.99 0.85 -2.79; O 0.00 1.33 3.72; O -2.49 0.61 3.23; O -1.05 -1.37 3.92; O 1.10 -2.48 3.40; Si -2.60 -0.89 3.78; O -3.33 -1.82 2.74; Si -0.06 -2.49 4.50", "rates": {"25 °C": {"log10_prefactor_per_s": 11.6, "log10_rate_once_there_per_s": -18.8, "log10_rate_at_1_bar_per_s": -25.2, "its_range_over_the_methods": [-30.7, -24.4], "free_energy_of_reaction_eV": 2.14}, "400 °C": {"log10_prefactor_per_s": 12.3, "log10_rate_once_there_per_s": -1.1, "log10_rate_at_1_bar_per_s": -8.2, "its_range_over_the_methods": [-10.7, -7.9], "free_energy_of_reaction_eV": 2.73}, "900 °C": {"log10_prefactor_per_s": 12.6, "log10_rate_once_there_per_s": 4.9, "log10_rate_at_1_bar_per_s": -2.3, "its_range_over_the_methods": [-3.7, -2.1], "free_energy_of_reaction_eV": 3.49}}}}, {"cell": 2, "atoms_M_and_X": [107, 54], "chosen_for": "being typical", "outcome": "The path has 2 saddles. The barrier counts from another minimum of the molecule's, which lies 0.08 eV under the path's start. That minimum was found close by in another search, which may not be among these runs.", "over_the_free_gas_and_the_bare_film_eV": {"before the top": {"r²SCAN+rVV10": 0.39, "r²SCAN": 0.74, "rev-vdW-DF2": 0.49, "PBE0-D3(BJ)": 0.39}, "top": {"r²SCAN+rVV10": 1.49, "r²SCAN": 1.85, "rev-vdW-DF2": 1.47, "PBE0-D3(BJ)": 1.49}, "products": {"r²SCAN+rVV10": 1.13, "r²SCAN": 1.47, "rev-vdW-DF2": 1.16, "PBE0-D3(BJ)": 1.1}}, "barrier_eV": {"r²SCAN+rVV10": 1.1, "r²SCAN": 1.11, "rev-vdW-DF2": 0.99, "PBE0-D3(BJ)": 1.1}, "r²SCAN+rVV10": {"zero-point_energies_to_add_eV": {"before the top": 0.07, "top": 0.04, "products": 0.15}, "top's_imaginary_wavenumber_with_the_rest_of_the_film_held_per_cm": 360, "each_step's_start,_saddle_and_end_over_the_path's_start,_at_the_search's_settings,_eV": [[0.0, 0.4, 0.28], [0.68, 1.01, 0.68]], "bare_film": {"M's_neighbours_Å": "O 1.61, O 1.63, N 1.68, N 1.73", "X's_neighbours_Å": "Si 1.61, Si 1.61", "angles_at_X_from_M_degrees": [167], "distances_Å": {"M–X": 1.61}, "Bader_charges": {"M": 3.19, "X": -1.66}, "gap_at_Γ_eV": {"r²SCAN+rVV10": 4.25, "PBE0-D3(BJ)": 6.07}}, "before the top": {"distances_Å": {"M–X": 1.61, "M–Y": 2.97, "Y–H": 1.3, "X–H": 4.97}, "Bader_charges": {"M": 3.19, "X": -1.66, "Y": -0.39, "H": 0.38}, "Y's_neighbours_Å": "H 1.30", "gap_at_Γ_eV": {"r²SCAN+rVV10": 4.36, "PBE0-D3(BJ)": 6.18}}, "top": {"distances_Å": {"M–X": 1.85, "M–Y": 2.1, "Y–H": 3.46, "X–H": 1.22}, "Bader_charges": {"M": 3.12, "X": -1.58, "Y": -0.75, "H": 0.64}, "gap_at_Γ_eV": {"r²SCAN+rVV10": 4.25, "PBE0-D3(BJ)": 6.07}}, "products": {"distances_Å": {"M–X": 2.45, "M–Y": 2.03, "Y–H": 4.06, "X–H": 0.97}, "Bader_charges": {"M": 3.11, "X": -1.51, "Y": -0.75, "H": 0.67}, "Y's_neighbours_Å": "Si 2.03", "gap_at_Γ_eV": {"r²SCAN+rVV10": 4.31, "PBE0-D3(BJ)": 6.13}}, "atoms_about_M_at_the_top_Å": "Si(M) 0.00 0.00 0.00; N 0.05 0.80 1.49; N 0.69 1.07 -1.23; O -0.56 -1.60 0.63; O(X) 1.50 -1.07 0.12; H(H) 0.57 -1.78 0.46; Cl(Y) -1.96 0.26 -0.72; Si -0.70 2.34 1.66; Si 0.37 2.77 -1.09; O 0.36 -2.73 -1.51; Si -0.85 -2.15 2.18; Si 3.03 -1.68 -0.08; Si 1.61 -2.38 -2.46; N 0.80 -2.46 2.79; O 3.86 -0.32 -0.21; Si 0.40 -4.15 -0.70; O 1.27 -4.01 0.65; N 3.07 -2.52 -1.58; Si 2.02 -3.41 1.97; N 3.42 -2.59 1.35", "rates": {"25 °C": {"log10_prefactor_per_s": 13.1, "log10_rate_once_there_per_s": -5.6, "log10_rate_at_1_bar_per_s": -20.8, "its_range_over_the_methods": [-26.8, -20.5], "free_energy_of_reaction_eV": 1.73}, "400 °C": {"log10_prefactor_per_s": 12.8, "log10_rate_once_there_per_s": 4.6, "log10_rate_at_1_bar_per_s": -6.5, "its_range_over_the_methods": [-9.1, -6.3], "free_energy_of_reaction_eV": 2.32}, "900 °C": {"log10_prefactor_per_s": 12.7, "log10_rate_once_there_per_s": 8.0, "log10_rate_at_1_bar_per_s": -1.5, "its_range_over_the_methods": [-3.0, -1.4], "free_energy_of_reaction_eV": 3.08}}}, "doubts": ["Some of these results are doubtful; see the notes after them."], "notes_on_the_results": {"doubts": ["The path's stretches weren't all joined by saddles' own descents, so it may have a further hump."]}}, {"cell": 3, "atoms_M_and_X": [84, 45], "chosen_for": "a low top", "outcome": "The path has one saddle. The barrier counts from another minimum of the molecule's, which lies 0.11 eV under the path's start. With the rest of the film held, the reacting atoms have no unstable vibration at the top, so their softest stands in for it, and any rate is rougher. M and X stay bonded in the products.", "over_the_free_gas_and_the_bare_film_eV": {"before the top": {"r²SCAN+rVV10": -0.45, "r²SCAN": -0.15, "rev-vdW-DF2": -0.4, "PBE0-D3(BJ)": -0.44}, "top": {"r²SCAN+rVV10": 0.46, "r²SCAN": 0.77, "rev-vdW-DF2": 0.49, "PBE0-D3(BJ)": 0.47}, "products": {"r²SCAN+rVV10": 0.39, "r²SCAN": 0.7, "rev-vdW-DF2": 0.41, "PBE0-D3(BJ)": 0.37}}, "barrier_eV": {"r²SCAN+rVV10": 0.91, "r²SCAN": 0.93, "rev-vdW-DF2": 0.9, "PBE0-D3(BJ)": 0.91}, "r²SCAN+rVV10": {"zero-point_energies_to_add_eV": {"before the top": 0.05, "top": 0.08, "products": 0.14}, "bare_film": {"M's_neighbours_Å": "O 1.58, O 1.63, O 1.64, N 1.74", "X's_neighbours_Å": "Si 1.63, Si 1.65", "angles_at_X_from_M_degrees": [131], "distances_Å": {"M–X": 1.63}, "Bader_charges": {"M": 3.22, "X": -1.63}, "gap_at_Γ_eV": {"r²SCAN+rVV10": 3.99, "PBE0-D3(BJ)": 5.8}}, "before the top": {"distances_Å": {"M–X": 1.63, "M–Y": 3.74, "Y–H": 1.3, "X–H": 3.44}, "Bader_charges": {"M": 3.22, "X": -1.64, "Y": -0.38, "H": 0.37}, "Y's_neighbours_Å": "H 1.30", "gap_at_Γ_eV": {"r²SCAN+rVV10": 3.99, "PBE0-D3(BJ)": 5.81}}, "top": {"distances_Å": {"M–X": 1.75, "M–Y": 2.62, "Y–H": 1.86, "X–H": 1.04}, "Bader_charges": {"M": 3.18, "X": -1.56, "Y": -0.72, "H": 0.66}, "gap_at_Γ_eV": {"r²SCAN+rVV10": 4.06, "PBE0-D3(BJ)": 5.87}}, "products": {"distances_Å": {"M–X": 1.8, "M–Y": 2.29, "Y–H": 2.24, "X–H": 0.98}, "Bader_charges": {"M": 3.17, "X": -1.53, "Y": -0.76, "H": 0.68}, "Y's_neighbours_Å": "Si 2.29", "gap_at_Γ_eV": {"r²SCAN+rVV10": 4.04, "PBE0-D3(BJ)": 5.86}}, "atoms_about_M_at_the_top_Å": "Si(M) 0.00 0.00 0.00; O 0.19 -0.25 -1.55; O -0.60 -1.44 0.56; N -1.33 1.03 0.41; O(X) 1.42 -0.15 1.01; H(H) 1.94 0.72 0.75; Cl(Y) 1.44 2.16 -0.33; Si -1.44 -1.59 1.93; Si -1.49 1.32 2.10; Si -2.53 1.29 -0.81; Si 2.16 -1.61 1.59; N 2.12 -2.77 0.40; N 1.66 -1.96 3.24; O 3.63 -1.11 2.12", "rates": {"25 °C": {"log10_prefactor_per_s": 11.2, "log10_rate_once_there_per_s": -4.2, "log10_rate_at_1_bar_per_s": -4.4, "its_range_over_the_methods": [-9.2, -4.4], "free_energy_of_reaction_eV": 0.97}, "400 °C": {"log10_prefactor_per_s": 11.4, "log10_rate_once_there_per_s": 4.5, "log10_rate_at_1_bar_per_s": 1.0, "its_range_over_the_methods": [-1.3, 1.0], "free_energy_of_reaction_eV": 1.54}, "900 °C": {"log10_prefactor_per_s": 11.4, "log10_rate_once_there_per_s": 7.5, "log10_rate_at_1_bar_per_s": 2.8, "its_range_over_the_methods": [1.5, 2.8], "free_energy_of_reaction_eV": 2.27}}}}, {"cell": 3, "atoms_M_and_X": [84, 48], "chosen_for": "being typical", "outcome": "The path has one saddle. The barrier counts from another minimum of the molecule's, which lies 0.15 eV under the path's start.", "over_the_free_gas_and_the_bare_film_eV": {"before the top": {"r²SCAN+rVV10": 0.71, "r²SCAN": 1.03, "rev-vdW-DF2": 0.85, "PBE0-D3(BJ)": 0.73}, "top": {"r²SCAN+rVV10": 1.78, "r²SCAN": 2.11, "rev-vdW-DF2": 1.83, "PBE0-D3(BJ)": 1.78}, "products": {"r²SCAN+rVV10": 1.22, "r²SCAN": 1.54, "rev-vdW-DF2": 1.25, "PBE0-D3(BJ)": 1.19}}, "barrier_eV": {"r²SCAN+rVV10": 1.07, "r²SCAN": 1.08, "rev-vdW-DF2": 0.98, "PBE0-D3(BJ)": 1.05}, "r²SCAN+rVV10": {"zero-point_energies_to_add_eV": {"before the top": 0.08, "top": 0.05, "products": 0.15}, "top's_imaginary_wavenumber_with_the_rest_of_the_film_held_per_cm": 22, "bare_film": {"M's_neighbours_Å": "O 1.58, O 1.63, O 1.64, N 1.74", "X's_neighbours_Å": "Si 1.63, Si 1.64", "angles_at_X_from_M_degrees": [117], "distances_Å": {"M–X": 1.64}, "Bader_charges": {"M": 3.22, "X": -1.64}, "gap_at_Γ_eV": {"r²SCAN+rVV10": 3.99, "PBE0-D3(BJ)": 5.8}}, "before the top": {"distances_Å": {"M–X": 1.63, "M–Y": 4.6, "Y–H": 1.29, "X–H": 3.91}, "Bader_charges": {"M": 3.23, "X": -1.64, "Y": -0.35, "H": 0.35}, "Y's_neighbours_Å": "H 1.29", "gap_at_Γ_eV": {"r²SCAN+rVV10": 4.01, "PBE0-D3(BJ)": 5.82}}, "top": {"distances_Å": {"M–X": 1.8, "M–Y": 2.67, "Y–H": 1.62, "X–H": 1.1}, "Bader_charges": {"M": 3.19, "X": -1.57, "Y": -0.65, "H": 0.61}, "gap_at_Γ_eV": {"r²SCAN+rVV10": 3.97, "PBE0-D3(BJ)": 5.78}}, "products": {"distances_Å": {"M–X": 2.93, "M–Y": 2.06, "Y–H": 2.16, "X–H": 0.97}, "Bader_charges": {"M": 3.15, "X": -1.5, "Y": -0.76, "H": 0.67}, "Y's_neighbours_Å": "Si 2.06", "gap_at_Γ_eV": {"r²SCAN+rVV10": 4.12, "PBE0-D3(BJ)": 5.93}}, "atoms_about_M_at_the_top_Å": "Si(M) 0.00 0.00 0.00; O 0.58 0.61 -1.35; O 1.20 -0.28 1.04; N -1.13 1.25 0.43; O(X) -1.18 -1.24 0.57; H(H) -1.02 -2.01 -0.19; Cl(Y) -0.19 -2.15 -1.57; Si -2.32 1.50 -0.81; Si -1.29 1.53 2.11; O -2.30 0.24 -1.85; Si -1.48 -1.42 2.19; N -1.09 0.05 2.95; O -0.55 -2.60 2.69; O 0.87 -0.66 -3.78; O -3.01 -1.83 2.40; O -0.08 -4.28 0.28; O -3.06 -2.27 -2.06; O -1.64 -1.34 -4.01; O 1.96 -3.99 -1.52; Si -0.12 -1.70 -4.46; O 0.48 -3.17 -4.18", "rates": {"25 °C": {"log10_prefactor_per_s": 12.9, "log10_rate_once_there_per_s": -5.1, "log10_rate_at_1_bar_per_s": -25.9, "its_range_over_the_methods": [-31.5, -25.9], "free_energy_of_reaction_eV": 1.81}, "400 °C": {"log10_prefactor_per_s": 12.5, "log10_rate_once_there_per_s": 4.5, "log10_rate_at_1_bar_per_s": -8.9, "its_range_over_the_methods": [-11.4, -8.9], "free_energy_of_reaction_eV": 2.4}, "900 °C": {"log10_prefactor_per_s": 12.4, "log10_rate_once_there_per_s": 7.8, "log10_rate_at_1_bar_per_s": -3.0, "its_range_over_the_methods": [-4.4, -3.0], "free_energy_of_reaction_eV": 3.16}}}}, {"cell": 3, "atoms_M_and_X": [89, 47], "chosen_for": "a low top and low products", "outcome": "The path has one saddle.", "over_the_free_gas_and_the_bare_film_eV": {"before the top": {"r²SCAN+rVV10": -0.49, "r²SCAN": -0.2, "rev-vdW-DF2": -0.45, "PBE0-D3(BJ)": -0.47}, "top": {"r²SCAN+rVV10": 0.03, "r²SCAN": 0.34, "rev-vdW-DF2": 0.09, "PBE0-D3(BJ)": 0.08}, "products": {"r²SCAN+rVV10": -0.56, "r²SCAN": -0.24, "rev-vdW-DF2": -0.48, "PBE0-D3(BJ)": -0.51}}, "barrier_eV": {"r²SCAN+rVV10": 0.52, "r²SCAN": 0.53, "rev-vdW-DF2": 0.54, "PBE0-D3(BJ)": 0.55}, "r²SCAN+rVV10": {"zero-point_energies_to_add_eV": {"before the top": 0.05, "top": 0.08, "products": 0.15}, "top's_imaginary_wavenumber_with_the_rest_of_the_film_held_per_cm": 99, "bare_film": {"M's_neighbours_Å": "O 1.60, O 1.64, O 1.64, N 1.71", "X's_neighbours_Å": "Si 1.64, Si 1.69", "angles_at_X_from_M_degrees": [94], "distances_Å": {"M–X": 1.64}, "Bader_charges": {"M": 3.21, "X": -1.61}, "gap_at_Γ_eV": {"r²SCAN+rVV10": 3.99, "PBE0-D3(BJ)": 5.8}}, "before the top": {"distances_Å": {"M–X": 1.64, "M–Y": 3.96, "Y–H": 1.3, "X–H": 3.9}, "Bader_charges": {"M": 3.21, "X": -1.61, "Y": -0.38, "H": 0.36}, "Y's_neighbours_Å": "H 1.30", "gap_at_Γ_eV": {"r²SCAN+rVV10": 4.0, "PBE0-D3(BJ)": 5.82}}, "top": {"distances_Å": {"M–X": 1.74, "M–Y": 2.8, "Y–H": 1.83, "X–H": 1.04}, "Bader_charges": {"M": 3.18, "X": -1.56, "Y": -0.72, "H": 0.65}, "gap_at_Γ_eV": {"r²SCAN+rVV10": 4.2, "PBE0-D3(BJ)": 5.96}}, "products": {"distances_Å": {"M–X": 2.63, "M–Y": 2.08, "Y–H": 2.79, "X–H": 0.97}, "Bader_charges": {"M": 3.14, "X": -1.49, "Y": -0.75, "H": 0.67}, "Y's_neighbours_Å": "Si 2.08", "gap_at_Γ_eV": {"r²SCAN+rVV10": 3.96, "PBE0-D3(BJ)": 5.77}}, "atoms_about_M_at_the_top_Å": "Si(M) 0.00 0.00 0.00; O -1.59 -0.12 0.15; O 0.73 -1.07 0.99; N 0.88 1.45 0.35; O(X) 0.30 0.46 -1.65; H(H) 0.34 -0.43 -2.18; Si 1.54 1.65 -1.26; Cl(Y) 0.09 -2.19 -1.75; Si 2.33 -1.15 1.20; Si -2.55 -1.40 0.31; N 2.81 0.75 -2.15; O -1.01 0.76 -4.18", "rates": {"25 °C": {"log10_prefactor_per_s": 11.6, "log10_rate_once_there_per_s": 2.8, "log10_rate_at_1_bar_per_s": 2.7, "its_range_over_the_methods": [-1.6, 2.7], "free_energy_of_reaction_eV": 0.03}, "400 °C": {"log10_prefactor_per_s": 11.7, "log10_rate_once_there_per_s": 7.8, "log10_rate_at_1_bar_per_s": 4.5, "its_range_over_the_methods": [2.2, 4.5], "free_energy_of_reaction_eV": 0.6}, "900 °C": {"log10_prefactor_per_s": 11.7, "log10_rate_once_there_per_s": 9.5, "log10_rate_at_1_bar_per_s": 4.9, "its_range_over_the_methods": [3.6, 4.9], "free_energy_of_reaction_eV": 1.33}}}}], "run_times": ["r²SCAN+rVV10 relaxation of the film alone, in VASP, 3 runs (110 atoms): 214 to 222 s each on 16 vCPUs (AMD EPYC).", "a search for the reaction's paths with the learned potential PET-MAD and D3(BJ), 3 runs (112 atoms): 3,188 to 5,946 s each on 8 vCPUs (Intel Xeon).", "r²SCAN+rVV10 search for the saddle and its two sides, in VASP, with the learned potential PET-MAD choosing the steps, 5 runs (112 atoms): 1,329 to 3,437 s each on 16 vCPUs (AMD EPYC, Intel Xeon).", "r²SCAN+rVV10 relaxation of the products, in VASP, with the learned potential PET-MAD choosing the steps, 5 runs (112 atoms): 178 to 359 s each on 16 vCPUs (AMD EPYC, Intel Xeon).", "r²SCAN+rVV10 relaxation of the film once the gas is taken out, in VASP, with the learned potential PET-MAD choosing the steps, 5 runs (110 atoms): 178 to 234 s each on 16 vCPUs (AMD EPYC, Intel Xeon).", "a search for the molecule's other poses with the learned potential PET-MAD and D3(BJ), 5 runs (112 atoms): 62 to 123 s each on 4 vCPUs (AMD EPYC).", "single points in r²SCAN+rVV10, then rev-vdW-DF2, then r²SCAN, then PBE0-D3(BJ), in VASP, 19 runs (2 to 112 atoms): 176 to 1,847 s each on 16 vCPUs (AMD EPYC, Intel Xeon).", "r²SCAN+rVV10 vibrations of the reacting atoms, by finite differences, in VASP, 20 runs (110 to 112 atoms): 599 to 2,270 s each on 16 vCPUs (AMD EPYC, Intel Xeon).", "r²SCAN+rVV10 single points with no spin, opposed spins and as a triplet, in VASP, 10 runs (112 atoms): 532 to 2,602 s each on 16 vCPUs (AMD EPYC, Intel Xeon).", "r²SCAN+rVV10 relaxation of the intact molecule, in VASP, with the learned potential PET-MAD choosing the steps (112 atoms): 153 s on 16 vCPUs (AMD EPYC).", "r²SCAN+rVV10 relaxation and vibrations of the free gas, in VASP (2 atoms): 303 s on 16 vCPUs (Intel Xeon)."]}